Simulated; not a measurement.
{"property": "adsorption energy", "adsorbate": "N2H4", "adsorbate_name": "hydrazine", "adsorbate_formula": "H4N2", "surface": "bare bixbyite Y₂O₃(111)", "series": ["Adsorption of N2H4 on bare oxides, changing the oxide", "Adsorption of N2H4 on bixbyite Y₂O₃(111), changing how the surface is ended"], "definition": "The energy of the slab with one adsorbate, less those of the relaxed clean slab and the free adsorbate, so that a negative one means binding. It has no zero-point, thermal or spin–orbit term.", "method": "Plane-wave PAW DFT, with a dipole correction and Gaussian smearing of 0.01 eV, extrapolated to none. r²SCAN+rVV10 relaxed the slabs at a cutoff of 570 eV with the Γ point. rev-vdW-DF2, RPBE-D3, HSE06-D3 and ωB97M-V are self-consistent single points on those structures, at 510 eV (570 for ωB97M-V). D3 is the dftd3 library's, with zero damping for RPBE and Becke–Johnson damping for HSE06. The free adsorbate is in a box, at Γ. The DFT code's cutoffs are the middle of a smooth edge, and its single points have its search for lower electronic states. The slab's runs have no spin, and that with the adsorbate was tested for a magnetic state.", "slab": "The slab was cut from the bulk crystal, with 3 trilayers, of which the lowest is held. Its back is bare and relaxed. Its cell has 72 O and 48 Y, and one adsorbate on one side, which is 0.52 per nm².", "search": "The learned potential PET-MAD with D3 proposed poses from 80 starts and 48 further moves. DFT took a few steps in 10 trials, and went on to relax 4. The search was for the whole molecule, and didn't look for its reactions, whose products may lie much lower. Starts were put in contact, so a barrier may lie between the gas and a structure here.", "known_errors": "Against 25 measured energies of small molecules on bare MgO, TiO₂ and ZnO, r²SCAN+rVV10 passed our check. It missed them by 0.12 eV on average (20% of their mean), always binding too strongly, and changes between like cases by 0.08 eV (23%). The other methods' errors in the energies were 9% in rev-vdW-DF2, 17% in RPBE-D3, 24% in HSE06-D3 and 19% in ωB97M-V. In 76 adsorptions of molecules on silicon and, less often, its oxide and nitride, mostly weak ones, the mean differences from our values corrected to CCSD(T) were 8% (0.05 eV) for r²SCAN+rVV10, 10% for rev-vdW-DF2, 12% for ωB97M-V, 15% for RPBE-D3 and 17% for HSE06-D3. In 70 random cases, two searches that were at least as thorough as this one differed by over 0.05 eV in five (by up to 1.2 eV, or about 50%), and in a sixth only one of them found a minimum with the molecule whole. So a lower structure is missed in a few per cent or more. In 25 cases, 1.3 to 2 times the area moved the energy by 0.02 eV on average (1%), and 0.19 at most. In 27 cases on nine crystalline faces, a slab half as thick again moved it by 0.01 eV on average (1%) and 0.08 at most, but on rutile TiO₂(110) the thickness moved it by up to 0.3 eV (12%).", "adsorption_energy_eV": {"r²SCAN+rVV10": -1.52, "rev-vdW-DF2": -1.4, "RPBE-D3": -1.3, "HSE06-D3": -1.49, "ωB97M-V": -1.54}, "agreement": "The 5 functionals agree on the sign. They span 0.24 eV, or 16% of r²SCAN+rVV10's value.", "log10_of_the_desorption_rate_per_s": {"about": "Only an estimate, which takes the binding energy for the barrier. Its prefactor of 1e15 per second is assumed, and could be off by two or three powers of ten. Each 0.1 eV of error in the energy is about another, and r²SCAN+rVV10 mostly binds too strongly, so the true rate is probably higher, and may lie outside the range. A reaction may come first.", "150 °C": {"r²SCAN+rVV10": -3, "range_over_the_functionals": [-3, 0]}, "300 °C": {"r²SCAN+rVV10": 2, "range_over_the_functionals": [1, 4]}}, "in_r²SCAN+rVV10": {"geometry": {"about": "A bond here is a distance within 0.4 Å of the sum of two covalent radii, or 0.3 Å with H.", "binding": "2 of its N are each bonded to 1 Y of the surface. It donates 1 hydrogen bond.", "bonds_to_the_surface": {"adsorbate N (which had bonds to 2 H and 1 N) to surface Y (which had bonds to 5 O)": {"ang": [2.65, 2.66], "bond_index_ICOBI": [0.24, 0.22]}}, "hydrogen_bonds_ang": [{"adsorbate N–H···O": 1.85}], "height_of_its_lowest_N_over_the_outermost_O_ang": 1.21, "its_most_changed_bonds_free_and_adsorbed_ang": {"N–H": [[1.011, 1.042], [1.015, 1.019], [1.011, 1.015], [1.015, 1.017]], "N–N": [[1.434, 1.449]]}, "largest_move_in_the_slab_but_for_H_ang": {"Y": 0.09}, "shortest_distance_to_its_periodic_images_ang": 12.2}, "parts_of_the_energy_eV": {"straining_the_slab": 0.13, "straining_the_adsorbate": 0.1, "joining_the_two_in_those_shapes": -1.75}, "rVV10's_term_within_the_whole_eV": -0.2, "bader_charges_e": {"net_on_the_adsorbate's_atoms": 0.0, "at_its_closest_bonds_before_and_after": {"adsorbate N (which had bonds to 2 H and 1 N)": [-0.69, -0.75], "surface Y (which had bonds to 5 O)": [2.17, 2.19]}}, "dipole_of_the_free_adsorbate_debye": 1.91, "shift_of_the_vacuum_level_on_adsorption_eV": -0.47, "vibrations": {"about": "Harmonic and unscaled. The slab is fixed but for atoms bonded to the adsorbate (unless 6.5 or more times as heavy as their partner), so some modes are partly the slab's. The zero-point change is with all of it fixed. The adsorbed list has only modes with over 12% of their kinetic energy on the adsorbate. Modes against the surface are rough, and those under 100 cm⁻¹ aren't listed.", "free_per_cm": [3555, 3549, 3451, 3439, 1686, 1671, 1332, 1302, 1119, 990, 799, 427], "adsorbed_per_cm": [3513, 3457, 3407, 3037, 1684, 1653, 1382, 1291, 1170, 1114, 945, 627, 404, 270, 247, 221, 203, 198, 176, 154, 100], "change_of_zero_point_energy_on_adsorption_eV": 0.07}, "other_relaxed_structures": [{"binding": "2 of its N are each bonded to 1 Y of the surface. It donates 1 hydrogen bond.", "closest_bonds": ["adsorbate N (which had bonds to 2 H and 1 N) to surface Y (which had bonds to 5 O), 2.63 Å", "adsorbate N (which had bonds to 2 H and 1 N) to surface Y (which had bonds to 5 O), 2.73 Å"], "energy_from_the_same_zero_eV": -1.49}], "structure": {"about": "In Å, from the slab's nearest atom, with z along the outward normal.", "cell_ang": [[14.966, 0.0, 0.0], [-7.483, 12.961, 0.0], [0.0, 0.0, 25.0]], "adsorbate": ["N 2.73 -2.30 1.18", "N 1.30 -2.10 1.26", "H 3.21 -1.70 1.86", "H 2.91 -3.26 1.46", "H 1.09 -1.11 1.02", "H 0.98 -2.24 2.21"], "nearest_atoms_of_the_slab": ["O 0.00 0.00 0.00", "Y -0.25 -2.06 -0.90", "Y 3.75 -1.84 -1.22", "O 1.67 -1.37 -1.85", "Y 1.68 0.92 -1.12", "O 3.66 0.24 -0.49", "O 3.67 -4.08 -1.44", "Y 1.90 -5.58 -1.10", "O 0.27 -4.12 -1.70", "O -2.05 -3.26 -0.35"]}}, "orbital_levels_from_the_vacuum_eV": {"about": "A thin slab's edges differ from a thick crystal's, and may be those of either face. An empty level within 1.2 eV of the vacuum is left out.", "r²SCAN+rVV10": {"clean_slab_over_the_whole_zone": {"highest_filled": -5.7, "lowest_empty": -2.19}, "free_adsorbate": {"highest_filled": -6.03}, "with_the_adsorbate_on_the_mesh": {"highest_filled": -5.24, "lowest_empty": -1.76, "shares_of_those_on_the_adsorbate": [0.0, 0.13]}}, "HSE06": {"clean_slab_over_the_whole_zone": {"highest_filled": -6.37, "lowest_empty": -1.99}, "free_adsorbate": {"highest_filled": -6.9}, "with_the_adsorbate_on_the_mesh": {"highest_filled": -5.89, "lowest_empty": -1.58, "shares_of_those_on_the_adsorbate": [0.0, 0.23]}}}, "runs_below": "They are those on the slab with its adsorbate, and any that ran out of memory. The references' had like inputs, and are left out with their warnings. The first steps were stopped after six on purpose, which the DFT code can call a failure.", "run_times": ["search for poses with the learned potential PET-MAD-S 1.6.0 and D3 (126 atoms): 1,030 s on 16 vCPUs (AMD EPYC).", "r²SCAN+rVV10 first steps from several poses in the DFT code, 3 runs (126 atoms): 254 to 567 s each on 8 vCPUs (AMD EPYC, Intel Xeon).", "r²SCAN+rVV10 relaxation, 4 runs (126 atoms): 154 to 416 s each on 8 vCPUs (AMD EPYC, Intel Xeon).", "r²SCAN+rVV10 forces at displaced structures, for vibrations, in the DFT code (126 atoms): 2,080 s on 8 vCPUs (AMD EPYC).", "run in the DFT code that needed more memory, 3 runs: 194 to 685 s each on 8 vCPUs (AMD EPYC).", "r²SCAN+rVV10 single point, 2 runs (126 atoms): 240 to 290 s each on 16 vCPUs (AMD EPYC, Intel Xeon).", "rev-vdW-DF2 and RPBE single points (126 atoms): 61 s on 8 vCPUs (AMD EPYC).", "HSE06 single point (126 atoms): 683 s on 8 vCPUs (AMD EPYC).", "ωB97M-V single point (126 atoms): 3,373 s on 16 vCPUs (Intel Xeon)."]}